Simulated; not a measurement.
{"formula": "CuSeO4", "space_group": "P-1", "property": "magnetic ground state among collinear orders", "method": {"name": "r²SCAN", "program": "dft", "known_error": "On insulators without a U in our tests, it told rightly whether a magnet has a net moment or is an antiferromagnet in 124 of 135, missed measured ordered moments by 0.4 μB on average, and gave an order to 9 of 22 that really have none. Its competing phases and elements may have used any of our builds. Put on one zero, their energies agreed within 0.13 meV per atom in nine of ten, but about one magnetic run in fifty ended in another state."}, "notes": ["The moments are spins alone, and a site's is that within a sphere whose radius is about 0.4 of its atom's shortest bond.", "A label such as Cu1 counts that element's sites, in the structure's order.", "r²SCAN binds monovalent Cu in oxides too weakly against divalent Cu and the metal, by about 0.1 eV for each Cu atom in our test against measurement. So it makes Cu₂O unstable against CuO and Cu, though the real one is stable."], "caution": "Some of these results are doubtful; see the notes after them.", "values": {"magnetic_order": "antiferromagnetic", "kind_of_order_is_decided_in_this_method": true, "net_moment_μB_per_formula_unit": 0.0, "site_moments_μB": {"Cu1": [0.68, -0.68], "Cu2": [0.69, -0.69], "O1": [0.04, -0.04], "O2": [0.06, -0.06], "O3": [0.04, -0.04], "O4": [0.06, -0.06]}, "list_of_orders": [{"order": "the ground state's order (spins opposed in none of the Cu1–Cu2 pairs at 4.23 Å, none at 4.56 Å and all of the Cu1–Cu1 pairs at 5.08 Å)", "energy_meV_per_magnetic_atom": -4.6}, {"order": "spins opposed in none of the Cu1–Cu2 pairs at 4.23 Å, all at 4.56 Å and all of the Cu1–Cu1 pairs at 5.08 Å", "energy_meV_per_magnetic_atom": -4.1}, {"order": "spins opposed in all of the Cu1–Cu2 pairs at 4.23 Å, none at 4.56 Å and none of the Cu1–Cu1 pairs at 5.08 Å", "energy_meV_per_magnetic_atom": -3.4}, {"order": "parallel spins", "energy_meV_per_magnetic_atom": 0}]}, "structure": {"cell": {"a": 4.811, "b": 5.054, "c": 7.411, "alpha": 70.84, "beta": 85.52, "gamma": 76.93}, "sites": [["Cu", "1a", 0, 0, 0], ["Cu", "1f", 0.5, 0, 0.5], ["Se", "2i", 0.0779, 0.6103, 0.7302], ["O", "2i", 0.1706, 0.2562, 0.7852], ["O", "2i", 0.1859, 0.6977, 0.9051], ["O", "2i", 0.2422, 0.7456, 0.5282], ["O", "2i", 0.2711, 0.2866, 0.295]], "relaxed_in": "r²SCAN", "starting_structure": "a calculated one from the Alexandria database"}, "ground_state": {"method": "r²SCAN", "program": "dft", "energy_above_hull_meV_per_atom": 21}, "notes_on_the_results": {"notes": ["By their coarse meshes of k-points, the list's energies can be several meV off.", "The crystal lies 21 meV per atom above another structure of this formula, one from the Materials Project in space group Pnma.", "Spins are parallel out to 4.81 Å, and opposed in all of the Cu1–Cu1 pairs at 5.05 Å and in all of the Cu2–Cu2 pairs at 5.05 Å. The spins form alternating (010) layers, 4.7 Å apart.", "This is the lowest state found from 18 collinear starts. The list's distances and energies, per Cu, are from rougher runs with fewer k-points, on the structure relaxed from parallel spins. With the two compared states relaxed and with the full k-points, this state lies 5.0 meV per Cu below parallel spins. The list leaves out further states, from −2.6 up.", "Without a U, the gap in r²SCAN of a compound with moments on an open d shell can be several times too narrow."]}}